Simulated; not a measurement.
{"formula": "HgGa2Se4", "space_group": "I-4", "property": "relaxed structure and ground state", "method": {"name": "optB88-vdW", "program": "VASP 6.6.1", "in_general": "The crystal is relaxed with density functional theory in VASP, a plane-wave PAW code, using optB88-vdW, a nonlocal van der Waals functional, with spin. DFT starts from a learned potential's guess (PET-MAD or PET-OMat) where that lies near the starting structure, and from the starting structure too where the guess goes far. A few collinear magnetic orders are tried wherever a moment survives, and the relaxation keeps the starting symmetry unless such an order lowers it. All this is at 0 K, for perfectly ordered crystals, without zero-point energy, spin–orbit coupling or a Hubbard U. VASP gives the energies, forces and stresses, and our own optimiser moves the atoms and the cell, with the stress corrected for the finite cutoff."}, "structure": {"cell": {"a": 5.817, "c": 10.964}, "sites": [["Hg", "2a", 0, 0, 0], ["Ga", "2b", 0, 0, 0.5], ["Ga", "2c", 0, 0.5, 0.25], ["Se", "8g", 0.2194, 0.2434, 0.6415]], "relaxed_in": "optB88-vdW", "starting_structure": "a calculated one from the Materials Project", "before_relaxation": {"space_group": "I-4", "cell": {"a": 5.803, "c": 10.873}, "sites": [["Hg", "2a", 0, 0, 0], ["Ga", "2b", 0, 0, 0.5], ["Ga", "2c", 0, 0.5, 0.25], ["Se", "8g", 0.225, 0.237, 0.6388]]}}, "values": {"volume_Å3_per_atom": 26.5, "density_g_per_cm3": 5.87, "formation_energy_eV_per_atom": -0.479, "band_gap_eV": 0.78, "least_direct_gap_eV": 0.78, "magnetic_order": "none"}, "notes_on_the_results": {"notes": ["Relaxed HgGa₂Se₄: space group I-4, 7 atoms in the primitive cell, 26.50 Å³ per atom, 5.87 g/cm³", "Neighbours: Hg has 4 Se at 2.70 Å [HgSe₄ tetrahedron]. Ga1 has 4 Se at 2.46 Å [GaSe₄ tetrahedron, angles 102 to 113°]. Ga2 has 4 Se at 2.47 Å [GaSe₄ tetrahedron, angles 103 to 122°]. Se has 2 Ga at 2.46 and 2.47 Å and 1 Hg at 2.70 Å. The shortest Hg–Ga distance is 4.00 Å and Ga–Ga 4.00 Å.", "Formation energy: −0.479 eV per atom, from β-Hg (space group I4/mmm; optB88-vdW puts this form 26 meV per atom lower than α-Hg), α-Ga (space group Cmce) and trigonal Se (space group P3_121).", "Magnetism: no moments survive from a start with parallel spins.", "Band gap (optB88-vdW): 0.78 eV, direct, at Γ."]}, "run_times": {"this_calculation": ["VASP, optB88-vdW single point, 3 runs (7 atoms): from 31 s (32 k-points, spin-polarised, light settings) to 35 s (5×5×5 k-mesh) on 16 vCPUs (AMD EPYC), summing to 1.7 min.", "The learned potential PET-OMat, finite-difference Hessian to precondition DFT's relaxation (7 atoms): 6 s on 4 vCPUs (AMD EPYC).", "VASP, optB88-vdW relaxation (7 atoms, 4×4×4 k-mesh, 3 steps): 77 s on 16 vCPUs (AMD EPYC).", "VASP, optB88-vdW single point with band energies (7 atoms, 5×5×5 k-mesh, bands at 100 k-points): 60 s on 16 vCPUs (AMD EPYC).", "Together these used 64 vCPU-minutes."]}}